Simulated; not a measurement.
{"series": "A molecule breaks one of a surface atom's bonds (the etchant: HF; the proton's relay: HF; the surface: α-cristobalite SiO₂(101) with 4.9 NH₂ per nm²; the site: 1; the atom's end groups at first: F; the kind of bond: one to the solid; the earlier steps' gas: HF)", "what_changes": "the number of earlier steps on that atom", "about": "These values are gathered from the members' own records, and the series may have further members that aren't given here. A pair of members is compared in the methods that have both. The methods disagree on it if two put it in opposite orders, each by more than any stated margin, and it's otherwise too close to tell if one is within that margin. Signs are counted likewise. A percentage is null where the mean size is within the margin. Agreement between methods doesn't show that they're right.", "quantities": [{"quantity": "the barrier from the lowest earlier minimum on the surface to the saddle, in eV", "methods_and_checks": [{"for": ["0, (*O)₃SiF, bond to *O (a back bond)", "2, (*O)SiF₃, bond to *O (a back bond)"], "about": "Plane-wave PAW DFT on slabs in VASP 6.6.1, with no zero-point terms. A learned potential proposed the structures, r²SCAN+rVV10 converged them, and any other method is a single point on those. Where 17 saddles from the same search were set against experiments, mostly for small molecules on silicon and metals, r²SCAN+rVV10's energy from the gas was off by 0.38 eV on average (70% of their mean size), and too low in 16. Against seven measured activation energies of eliminations from silanes, halodisilanes and germanes in the gas, r²SCAN+rVV10 with zero-point terms was off by 0.18 eV on average (8%), and missed our mark on the changes between like reactions (0.28 eV off, or about 100% of their mean size). On those molecules ωB97M-V (7%) and CCSD(T) (5%) met our marks. The highest step of one atom's removal didn't predict the measured activation energies of eight whole etches of Si and SiO₂, and missed our mark. Three of those, all by halogens or their atoms, had a stage for which no path to a stable product was found, and the other five were off by 0.8 eV on average (about 80%). These checks, and any counts of repeated searches, are from calculations in our DFT code, another code. The quickest 26 of 28 steps that were searched afresh in both codes had the same sort of outcome, though in one a search found only a part of the path. Their r²SCAN+rVV10 barriers and other energies differed by a mean 0.018 eV (under 2%), and by at most 0.05 eV but for two reaction energies (0.13 and 0.28 eV), whose searches probably found different products. The other 2 weren't compared. RPBE has no dispersion term, so can put a state that dispersion binds, as it does a large adsorbed molecule, far too high. The methods' agreement is therefore also counted without it. A value “on a cluster” is a hybrid's on the slab, corrected to the named method on a cluster that is cut from it, and so isn't independent of that hybrid's."}, {"for": ["1, (*O)₂SiF₂, bond to *O (a back bond)"], "about": "Plane-wave PAW DFT on slabs in VASP 6.6.1, with no zero-point terms. A learned potential proposed the structures, r²SCAN+rVV10 converged them, and any other method is a single point on those. Where 17 saddles from the same search were set against experiments, mostly for small molecules on silicon and metals, r²SCAN+rVV10's energy from the gas was off by 0.38 eV on average (70% of their mean size), and too low in 16. Against seven measured activation energies of eliminations from silanes, halodisilanes and germanes in the gas, r²SCAN+rVV10 with zero-point terms was off by 0.18 eV on average (8%), and missed our mark on the changes between like reactions (0.28 eV off, or about 100% of their mean size). On those molecules ωB97M-V (7%) and CCSD(T) (5%) met our marks. The highest step of one atom's removal didn't predict the measured activation energies of eight whole etches of Si and SiO₂, and missed our mark. Three of those, all by halogens or their atoms, had a stage for which no path to a stable product was found, and the other five were off by 0.8 eV on average (about 80%). These checks, and any counts of repeated searches, are from calculations in our DFT code, another code. The quickest 26 of 28 steps that were searched afresh in both codes had the same sort of outcome, though in one a search found only a part of the path. Their r²SCAN+rVV10 barriers and other energies differed by a mean 0.018 eV (under 2%), and by at most 0.05 eV but for two reaction energies (0.13 and 0.28 eV), whose searches probably found different products. The other 2 weren't compared. RPBE has no dispersion term, so can put a state that dispersion binds, as it does a large adsorbed molecule, far too high. The methods' agreement is therefore also counted without it."}], "agreement": {"margin": 0.03, "all methods but CCSD(T) on a cluster and RPBE and ωB97M-V on a cluster": {"on_each_pair's_order": {"agree": 3, "disagree": 0}}, "all methods": {"on_each_pair's_order": {"agree": 3, "disagree": 0}}, "HSE06-D3(BJ) against r²SCAN+rVV10": {"on_each_pair's_order": {"agree": 3, "disagree": 0}, "mean_difference": 0.127, "mean_absolute_difference_as_percent_of_the_mean_size": 8.8}, "rev-vdW-DF2 against r²SCAN+rVV10": {"on_each_pair's_order": {"agree": 3, "disagree": 0}, "mean_difference": 0.0, "mean_absolute_difference_as_percent_of_the_mean_size": 2.3}, "RPBE against r²SCAN+rVV10": {"on_each_pair's_order": {"agree": 3, "disagree": 0}, "mean_difference": 0.173, "mean_absolute_difference_as_percent_of_the_mean_size": 12.1}, "ωB97M-V on a cluster against r²SCAN+rVV10": {"on_each_pair's_order": {"agree": 1, "disagree": 0}, "mean_difference": 0.05, "mean_absolute_difference_as_percent_of_the_mean_size": 3.1}}}, {"quantity": "the largest rise on the whole way from the reactants to the products, any desorption included, in eV"}, {"quantity": "the saddle's energy from the gas, in eV", "methods_and_checks": [{"for": ["0, (*O)₃SiF, bond to *O (a back bond)", "2, (*O)SiF₃, bond to *O (a back bond)"], "about": "Plane-wave PAW DFT on slabs in VASP 6.6.1, with no zero-point terms. A learned potential proposed the structures, r²SCAN+rVV10 converged them, and any other method is a single point on those. Where 17 saddles from the same search were set against experiments, mostly for small molecules on silicon and metals, r²SCAN+rVV10's energy from the gas was off by 0.38 eV on average (70% of their mean size), and too low in 16. Against seven measured activation energies of eliminations from silanes, halodisilanes and germanes in the gas, r²SCAN+rVV10 with zero-point terms was off by 0.18 eV on average (8%), and missed our mark on the changes between like reactions (0.28 eV off, or about 100% of their mean size). On those molecules ωB97M-V (7%) and CCSD(T) (5%) met our marks. The highest step of one atom's removal didn't predict the measured activation energies of eight whole etches of Si and SiO₂, and missed our mark. Three of those, all by halogens or their atoms, had a stage for which no path to a stable product was found, and the other five were off by 0.8 eV on average (about 80%). These checks, and any counts of repeated searches, are from calculations in our DFT code, another code. The quickest 26 of 28 steps that were searched afresh in both codes had the same sort of outcome, though in one a search found only a part of the path. Their r²SCAN+rVV10 barriers and other energies differed by a mean 0.018 eV (under 2%), and by at most 0.05 eV but for two reaction energies (0.13 and 0.28 eV), whose searches probably found different products. The other 2 weren't compared. RPBE has no dispersion term, so can put a state that dispersion binds, as it does a large adsorbed molecule, far too high. The methods' agreement is therefore also counted without it. A value “on a cluster” is a hybrid's on the slab, corrected to the named method on a cluster that is cut from it, and so isn't independent of that hybrid's."}, {"for": ["1, (*O)₂SiF₂, bond to *O (a back bond)"], "about": "Plane-wave PAW DFT on slabs in VASP 6.6.1, with no zero-point terms. A learned potential proposed the structures, r²SCAN+rVV10 converged them, and any other method is a single point on those. Where 17 saddles from the same search were set against experiments, mostly for small molecules on silicon and metals, r²SCAN+rVV10's energy from the gas was off by 0.38 eV on average (70% of their mean size), and too low in 16. Against seven measured activation energies of eliminations from silanes, halodisilanes and germanes in the gas, r²SCAN+rVV10 with zero-point terms was off by 0.18 eV on average (8%), and missed our mark on the changes between like reactions (0.28 eV off, or about 100% of their mean size). On those molecules ωB97M-V (7%) and CCSD(T) (5%) met our marks. The highest step of one atom's removal didn't predict the measured activation energies of eight whole etches of Si and SiO₂, and missed our mark. Three of those, all by halogens or their atoms, had a stage for which no path to a stable product was found, and the other five were off by 0.8 eV on average (about 80%). These checks, and any counts of repeated searches, are from calculations in our DFT code, another code. The quickest 26 of 28 steps that were searched afresh in both codes had the same sort of outcome, though in one a search found only a part of the path. Their r²SCAN+rVV10 barriers and other energies differed by a mean 0.018 eV (under 2%), and by at most 0.05 eV but for two reaction energies (0.13 and 0.28 eV), whose searches probably found different products. The other 2 weren't compared. RPBE has no dispersion term, so can put a state that dispersion binds, as it does a large adsorbed molecule, far too high. The methods' agreement is therefore also counted without it."}], "agreement": {"margin": 0.03, "all methods but CCSD(T) on a cluster and RPBE and ωB97M-V on a cluster": {"on_each_pair's_order": {"agree": 3, "disagree": 0}}, "all methods": {"on_each_pair's_order": {"agree": 3, "disagree": 0}}, "HSE06-D3(BJ) against r²SCAN+rVV10": {"on_each_pair's_order": {"agree": 3, "disagree": 0}, "mean_difference": 0.303, "mean_absolute_difference_as_percent_of_the_mean_size": 175.0}, "rev-vdW-DF2 against r²SCAN+rVV10": {"on_each_pair's_order": {"agree": 3, "disagree": 0}, "mean_difference": 0.123, "mean_absolute_difference_as_percent_of_the_mean_size": 71.2}, "RPBE against r²SCAN+rVV10": {"on_each_pair's_order": {"agree": 3, "disagree": 0}, "mean_difference": 0.957, "mean_absolute_difference_as_percent_of_the_mean_size": 551.9}, "ωB97M-V on a cluster against r²SCAN+rVV10": {"on_each_pair's_order": {"agree": 1, "disagree": 0}, "mean_difference": 0.34, "mean_absolute_difference_as_percent_of_the_mean_size": 523.1}}}, {"quantity": "the adsorption energy, in eV", "methods_and_checks": [{"for": ["0, (*O)₃SiF, bond to *O (a back bond)", "2, (*O)SiF₃, bond to *O (a back bond)"], "about": "Plane-wave PAW DFT on slabs in VASP 6.6.1, with no zero-point terms. A learned potential proposed the structures, r²SCAN+rVV10 converged them, and any other method is a single point on those. Where 17 saddles from the same search were set against experiments, mostly for small molecules on silicon and metals, r²SCAN+rVV10's energy from the gas was off by 0.38 eV on average (70% of their mean size), and too low in 16. Against seven measured activation energies of eliminations from silanes, halodisilanes and germanes in the gas, r²SCAN+rVV10 with zero-point terms was off by 0.18 eV on average (8%), and missed our mark on the changes between like reactions (0.28 eV off, or about 100% of their mean size). On those molecules ωB97M-V (7%) and CCSD(T) (5%) met our marks. The highest step of one atom's removal didn't predict the measured activation energies of eight whole etches of Si and SiO₂, and missed our mark. Three of those, all by halogens or their atoms, had a stage for which no path to a stable product was found, and the other five were off by 0.8 eV on average (about 80%). These checks, and any counts of repeated searches, are from calculations in our DFT code, another code. The quickest 26 of 28 steps that were searched afresh in both codes had the same sort of outcome, though in one a search found only a part of the path. Their r²SCAN+rVV10 barriers and other energies differed by a mean 0.018 eV (under 2%), and by at most 0.05 eV but for two reaction energies (0.13 and 0.28 eV), whose searches probably found different products. The other 2 weren't compared. RPBE has no dispersion term, so can put a state that dispersion binds, as it does a large adsorbed molecule, far too high. The methods' agreement is therefore also counted without it. A value “on a cluster” is a hybrid's on the slab, corrected to the named method on a cluster that is cut from it, and so isn't independent of that hybrid's."}, {"for": ["1, (*O)₂SiF₂, bond to *O (a back bond)"], "about": "Plane-wave PAW DFT on slabs in VASP 6.6.1, with no zero-point terms. A learned potential proposed the structures, r²SCAN+rVV10 converged them, and any other method is a single point on those. Where 17 saddles from the same search were set against experiments, mostly for small molecules on silicon and metals, r²SCAN+rVV10's energy from the gas was off by 0.38 eV on average (70% of their mean size), and too low in 16. Against seven measured activation energies of eliminations from silanes, halodisilanes and germanes in the gas, r²SCAN+rVV10 with zero-point terms was off by 0.18 eV on average (8%), and missed our mark on the changes between like reactions (0.28 eV off, or about 100% of their mean size). On those molecules ωB97M-V (7%) and CCSD(T) (5%) met our marks. The highest step of one atom's removal didn't predict the measured activation energies of eight whole etches of Si and SiO₂, and missed our mark. Three of those, all by halogens or their atoms, had a stage for which no path to a stable product was found, and the other five were off by 0.8 eV on average (about 80%). These checks, and any counts of repeated searches, are from calculations in our DFT code, another code. The quickest 26 of 28 steps that were searched afresh in both codes had the same sort of outcome, though in one a search found only a part of the path. Their r²SCAN+rVV10 barriers and other energies differed by a mean 0.018 eV (under 2%), and by at most 0.05 eV but for two reaction energies (0.13 and 0.28 eV), whose searches probably found different products. The other 2 weren't compared. RPBE has no dispersion term, so can put a state that dispersion binds, as it does a large adsorbed molecule, far too high. The methods' agreement is therefore also counted without it."}], "agreement": {"margin": 0.03, "all methods but CCSD(T) on a cluster and RPBE and ωB97M-V on a cluster": {"on_each_pair's_order": {"agree": 3, "disagree": 0}}, "all methods": {"on_each_pair's_order": {"agree": 0, "disagree": 2, "too_close_to_tell": 1}}, "HSE06-D3(BJ) against r²SCAN+rVV10": {"on_each_pair's_order": {"agree": 3, "disagree": 0}, "mean_difference": 0.18, "mean_absolute_difference_as_percent_of_the_mean_size": 11.7}, "rev-vdW-DF2 against r²SCAN+rVV10": {"on_each_pair's_order": {"agree": 3, "disagree": 0}, "mean_difference": 0.127, "mean_absolute_difference_as_percent_of_the_mean_size": 8.2}, "RPBE against r²SCAN+rVV10": {"on_each_pair's_order": {"agree": 0, "disagree": 2, "too_close_to_tell": 1}, "mean_difference": 0.783, "mean_absolute_difference_as_percent_of_the_mean_size": 51.0}, "ωB97M-V on a cluster against r²SCAN+rVV10": {"on_each_pair's_order": {"agree": 1, "disagree": 0}, "mean_difference": 0.295, "mean_absolute_difference_as_percent_of_the_mean_size": 19.0}}}, {"quantity": "the reaction energy, in eV", "methods_and_checks": [{"for": ["0, (*O)₃SiF, bond to *O (a back bond)", "2, (*O)SiF₃, bond to *O (a back bond)"], "about": "Plane-wave PAW DFT on slabs in VASP 6.6.1, with no zero-point terms. A learned potential proposed the structures, r²SCAN+rVV10 converged them, and any other method is a single point on those. Where 17 saddles from the same search were set against experiments, mostly for small molecules on silicon and metals, r²SCAN+rVV10's energy from the gas was off by 0.38 eV on average (70% of their mean size), and too low in 16. Against seven measured activation energies of eliminations from silanes, halodisilanes and germanes in the gas, r²SCAN+rVV10 with zero-point terms was off by 0.18 eV on average (8%), and missed our mark on the changes between like reactions (0.28 eV off, or about 100% of their mean size). On those molecules ωB97M-V (7%) and CCSD(T) (5%) met our marks. The highest step of one atom's removal didn't predict the measured activation energies of eight whole etches of Si and SiO₂, and missed our mark. Three of those, all by halogens or their atoms, had a stage for which no path to a stable product was found, and the other five were off by 0.8 eV on average (about 80%). These checks, and any counts of repeated searches, are from calculations in our DFT code, another code. The quickest 26 of 28 steps that were searched afresh in both codes had the same sort of outcome, though in one a search found only a part of the path. Their r²SCAN+rVV10 barriers and other energies differed by a mean 0.018 eV (under 2%), and by at most 0.05 eV but for two reaction energies (0.13 and 0.28 eV), whose searches probably found different products. The other 2 weren't compared. RPBE has no dispersion term, so can put a state that dispersion binds, as it does a large adsorbed molecule, far too high. The methods' agreement is therefore also counted without it. A value “on a cluster” is a hybrid's on the slab, corrected to the named method on a cluster that is cut from it, and so isn't independent of that hybrid's."}, {"for": ["1, (*O)₂SiF₂, bond to *O (a back bond)"], "about": "Plane-wave PAW DFT on slabs in VASP 6.6.1, with no zero-point terms. A learned potential proposed the structures, r²SCAN+rVV10 converged them, and any other method is a single point on those. Where 17 saddles from the same search were set against experiments, mostly for small molecules on silicon and metals, r²SCAN+rVV10's energy from the gas was off by 0.38 eV on average (70% of their mean size), and too low in 16. Against seven measured activation energies of eliminations from silanes, halodisilanes and germanes in the gas, r²SCAN+rVV10 with zero-point terms was off by 0.18 eV on average (8%), and missed our mark on the changes between like reactions (0.28 eV off, or about 100% of their mean size). On those molecules ωB97M-V (7%) and CCSD(T) (5%) met our marks. The highest step of one atom's removal didn't predict the measured activation energies of eight whole etches of Si and SiO₂, and missed our mark. Three of those, all by halogens or their atoms, had a stage for which no path to a stable product was found, and the other five were off by 0.8 eV on average (about 80%). These checks, and any counts of repeated searches, are from calculations in our DFT code, another code. The quickest 26 of 28 steps that were searched afresh in both codes had the same sort of outcome, though in one a search found only a part of the path. Their r²SCAN+rVV10 barriers and other energies differed by a mean 0.018 eV (under 2%), and by at most 0.05 eV but for two reaction energies (0.13 and 0.28 eV), whose searches probably found different products. The other 2 weren't compared. RPBE has no dispersion term, so can put a state that dispersion binds, as it does a large adsorbed molecule, far too high. The methods' agreement is therefore also counted without it."}], "agreement": {"margin": 0.03, "all methods but RPBE": {"on_each_pair's_order": {"agree": 2, "disagree": 0, "too_close_to_tell": 1}}, "all methods": {"on_each_pair's_order": {"agree": 0, "disagree": 2, "too_close_to_tell": 1}}, "HSE06-D3(BJ) against r²SCAN+rVV10": {"on_each_pair's_order": {"agree": 2, "disagree": 0, "too_close_to_tell": 1}, "mean_difference": 0.107, "mean_absolute_difference_as_percent_of_the_mean_size": 29.9}, "rev-vdW-DF2 against r²SCAN+rVV10": {"on_each_pair's_order": {"agree": 2, "disagree": 0, "too_close_to_tell": 1}, "mean_difference": 0.0433, "mean_absolute_difference_as_percent_of_the_mean_size": 15.9}, "RPBE against r²SCAN+rVV10": {"on_each_pair's_order": {"agree": 0, "disagree": 2, "too_close_to_tell": 1}, "mean_difference": 0.0833, "mean_absolute_difference_as_percent_of_the_mean_size": 96.3}}}]}